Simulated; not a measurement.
{"property": "adsorption energy", "adsorbate": "ZnEt2", "adsorbate_name": "diethylzinc", "adsorbate_formula": "C4H10Zn", "surface": "bare tetragonal W₂N(001), of the β-Mo₂N type", "series": ["Adsorption of ZnEt2 on the bare (100) faces of cubic nitrides and carbides, changing the compound"], "definition": "The energy of the slab with one adsorbate, less those of the relaxed clean slab and the free adsorbate, so that a negative one means binding. It has no zero-point, thermal or spin–orbit term.", "method": "Plane-wave PAW DFT, with a dipole correction and Gaussian smearing of 0.2 eV, extrapolated to none. r²SCAN+rVV10 relaxed the slabs at a cutoff of 570 eV with a shifted 2×2 mesh, and their energies are single points with a Γ-centred 3×3 mesh. rev-vdW-DF2 and vdW-DF2 each relaxed the lowest structure and its references again, with no search of its own (so a looser form may be lower in it) and with the slab scaled to its own lattice, at 510 eV (570 for vdW-DF2). The free adsorbate is in a box, at Γ with 0.01 eV of smearing, relaxed from a conformer that the learned potential OrbMol chose. The DFT code's cutoffs are the middle of a smooth edge, and its single points have its search for lower electronic states. The slab's runs have no spin.", "slab": "The slab was cut from the bulk crystal, with 4 atomic layers. The lowest 2 are held at the bulk's places. The best arrangements from annealing with the learned potential PET-MAD-S were at most 0.01 eV lower in DFT. Its cell has 64 W and 32 N, and one adsorbate on one side, which is 0.68 per nm².", "search": "The learned potential PET-MAD with D3 and another learned potential proposed poses from 240 starts and 48 further moves. DFT took a few steps in 17 trials, and went on to relax 6. The search was for the whole molecule, and didn't look for its reactions, whose products may lie much lower. Starts were put in contact, so a barrier may lie between the gas and a structure here.", "known_errors": "Against 5 measured energies of small molecules on RuO₂, IrO₂ and TiN, r²SCAN+rVV10 failed our check. It missed them by 0.47 eV on average (41% of their mean), mostly binding too strongly. The other methods' errors in the energies were 31% in rev-vdW-DF2, 17% in vdW-DF2 and 36% in RPBE. None of those adsorbates had Zn. Against the RPA on its own structures, on Cu, Ru, Mo and TiN, r²SCAN+rVV10 bound molecules more strongly by 0.42 eV on average (44%, in 38 cases), and atoms and radicals by 0.45 eV (12%, in 17). rev-vdW-DF2 did so by 21% and 13%. In 70 random cases, two searches that were at least as thorough as this one differed by over 0.05 eV in five (by up to 1.2 eV, or about 50%), and in a sixth only one of them found a minimum with the molecule whole. So a lower structure is missed in a few per cent or more. In 25 cases, 1.3 to 2 times the area moved the energy by 0.02 eV on average (1%), and 0.19 at most. On ten metallic faces two more held layers moved CO's and O's energies by 0.06 eV on average (2%), and by 0.13 at most.", "notes": ["This ordered crystal is a model of the cubic phase, whose N atoms are disordered.", "The energies here count from a higher, metastable form."], "adsorption_energy_eV": {"r²SCAN+rVV10": -2.57, "rev-vdW-DF2": -2.09, "vdW-DF2": null}, "why_null": {"vdW-DF2": "It didn't keep this form in that functional. It is split into C2H5Zn (bonded to the surface's W) and C2H5 (bonded to the surface's W). Within the adsorbate 1 Zn–C bond opened."}, "agreement": "The 2 functionals agree on the sign. They span 0.48 eV, or 19% of r²SCAN+rVV10's value.", "lower_product_from_another_start": {"about": "So in r²SCAN+rVV10 the whole adsorbate is at best metastable. The barrier to this wasn't calculated and may be high, and other products may lie lower.", "binding": "It is split into Zn (bonded to the surface's W) and 2 × C2H5 (bonded to the surface's W). Within the adsorbate 2 Zn–C bonds opened.", "energy_from_the_same_zero_eV": {"r²SCAN+rVV10": -3.6, "rev-vdW-DF2": -3.15, "vdW-DF2": -2.58}}, "log10_of_the_desorption_rate_per_s": {"about": "Only an estimate, which takes the binding energy for the barrier. Its prefactor of 1e16 per second is assumed, and could be off by two or three powers of ten. Each 0.1 eV of error in the energy is about another, and r²SCAN+rVV10 mostly binds too strongly, so the true rate is probably higher, and may lie outside the range. A reaction may come first.", "150 °C": {"r²SCAN+rVV10": -15, "range_over_the_functionals": [-15, -9]}, "300 °C": {"r²SCAN+rVV10": -7, "range_over_the_functionals": [-7, -2]}}, "in_r²SCAN+rVV10": {"geometry": {"about": "A bond here is a distance within 0.4 Å of the sum of two covalent radii, or 0.3 Å with H.", "binding": "Its Zn is bonded to 4 W of the surface; 2 of its C are each bonded to 1 W of the surface; 2 of its H are each bonded to 1 W of the surface.", "bonds_to_the_surface": {"adsorbate Zn (which had bonds to 2 C) to surface W (which had 2 N among its neighbours)": {"ang": [2.65, 2.65], "bond_index_ICOBI": [0.12, 0.12]}, "adsorbate Zn (which had bonds to 2 C) to surface W (which had 3 N among its neighbours)": {"ang": [2.74, 2.74], "bond_index_ICOBI": [0.12, 0.12]}, "adsorbate C (which had bonds to 1 C, 2 H and 1 Zn) to surface W (which had 2 N among its neighbours)": {"ang": [2.54, 2.54], "bond_index_ICOBI": [0.3, 0.3]}, "adsorbate H (which had bonds to 1 C) to surface W (which had 2 N among its neighbours)": {"ang": [2.23, 2.23], "bond_index_ICOBI": [0.05, 0.05]}}, "height_of_its_lowest_Zn_over_the_outermost_N_and_W_ang": 1.45, "its_most_changed_bonds_free_and_adsorbed_ang": {"Zn–C": [[1.93, 2.07], [1.93, 2.069]], "C–H": [[1.096, 1.113], [1.096, 1.113], [1.094, 1.096], [1.092, 1.093]]}, "angles_free_and_adsorbed_deg": {"at its bonded Zn": [[179.8], [127.2]]}, "largest_move_in_the_slab_but_for_H_ang": {"W": 0.09}, "shortest_distance_to_its_periodic_images_ang": 6.13}, "parts_of_the_energy_eV": {"straining_the_slab": 0.23, "straining_the_adsorbate": 0.92, "between_its_periodic_images_without_the_slab": 0.0, "joining_the_two_in_those_shapes": -3.72}, "rVV10's_term_within_the_whole_eV": -0.68, "bader_charges_e": {"net_on_the_adsorbate's_atoms": -0.4, "at_its_closest_bonds_before_and_after": {"adsorbate Zn (which had bonds to 2 C)": [0.78, 0.43], "surface W (which had 3 N among its neighbours)": [1.0, 0.93], "adsorbate C (which had bonds to 1 C, 2 H and 1 Zn)": [-0.31, -0.39], "adsorbate H (which had bonds to 1 C)": [-0.03, -0.04]}}, "dipole_of_the_free_adsorbate_debye": 0.04, "work_function_clean_and_covered_eV": [3.88, 3.66], "d_band_centre_of_the_clean_site_from_the_fermi_level_eV": {"W": -0.26}, "structure": {"about": "In Å, from the slab's nearest atom, with z along the outward normal.", "cell_ang": [[12.103, 0.0, 0.0], [0.0, 12.103, 0.0], [0.0, 0.0, 30.0]], "adsorbate": ["Zn 1.48 1.49 1.61", "C 0.93 -0.75 3.44", "C 0.15 0.20 2.53", "H 0.27 -1.28 4.13", "H 1.48 -1.49 2.86", "H 1.66 -0.21 4.05", "H -0.39 0.97 3.09", "H -0.69 -0.37 2.08", "C 2.03 3.73 3.44", "C 2.81 2.78 2.53", "H 1.29 3.19 4.04", "H 2.69 4.25 4.13", "H 1.49 4.48 2.86", "H 3.66 3.35 2.08", "H 3.35 2.01 3.09"], "nearest_atoms_of_the_slab": ["W 0.00 0.00 0.00", "W 2.96 2.98 0.00", "N 1.47 4.57 0.25", "N 1.50 -1.59 0.25", "W -0.11 3.05 0.02", "W 3.07 -0.08 0.02", "N 4.57 1.48 0.27", "N -1.61 1.50 0.27", "W 6.07 3.00 0.02", "W -3.11 -0.01 0.02", "W 1.48 1.49 -1.70", "W -0.03 -3.10 0.02", "W 3.00 6.08 0.02", "W -0.04 6.03 -0.08", "W 3.01 -3.05 -0.08"]}}, "as_the_other_functionals_relaxed_it": {"rev-vdW-DF2": {"lattice_longer_by_percent": 0.4, "binding": "Its Zn is bonded to 4 W of the surface; 2 of its C are each bonded to 1 W of the surface; 1 of its H is bonded to 1 W of the surface.", "bond_from_its_Zn_to_W_ang": 2.67}}, "orbital_levels_from_the_vacuum_eV": {"about": "An empty level within 1.2 eV of the vacuum is left out.", "r²SCAN+rVV10": {"free_adsorbate": {"highest_filled": -5.64}}}, "runs_below": "They are those on the slab with its adsorbate, and any that ran out of memory. The references' had like inputs, and are left out with their warnings. The first steps were stopped after six on purpose, which the DFT code can call a failure.", "run_times": ["run in the DFT code that needed more memory: 34 s on 8 vCPUs (AMD EPYC).", "relaxations with a learned potential, and not DFT (111 atoms): 25 s on one shared H100.", "search for poses with the learned potential PET-MAD-S 1.6.0 and D3 (111 atoms): 1,518 s on 16 vCPUs (AMD EPYC).", "r²SCAN+rVV10 first steps from several poses in the DFT code, 5 runs (111 atoms): 1,183 to 3,356 s each on 8 vCPUs (AMD EPYC, Intel Xeon).", "r²SCAN+rVV10 relaxation, 6 runs (111 atoms): 214 to 2,402 s each on 8 vCPUs (AMD EPYC, Intel Xeon).", "r²SCAN+rVV10 single point, 2 runs (111 atoms): 943 to 2,248 s each on 16 vCPUs (Intel Xeon).", "rev-vdW-DF2 relaxation, 2 runs (111 atoms): 204 to 1,007 s each on 8 vCPUs (AMD EPYC, Intel Xeon).", "rev-vdW-DF2 single point, 2 runs (111 atoms): 152 to 223 s each on 16 vCPUs (Intel Xeon).", "vdW-DF2 relaxation, 2 runs (111 atoms): 1,462 to 2,765 s each on 8 vCPUs (AMD EPYC, Intel Xeon).", "vdW-DF2 single point, 2 runs (111 atoms): 128 to 211 s each on 16 vCPUs (AMD EPYC, Intel Xeon)."]}